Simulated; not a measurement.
{"formula": "Ag2TeSe2S", "space_group": "Cmc2_1", "property": "spin–orbit splittings at the band edges", "method": {"name": "r²SCAN with spin–orbit coupling", "program": "dft", "known_error": "In our tests on 11 semiconductors with no atom heavier than tellurium, r²SCAN's split-off energies were typically 5% under the measured ones (in Carrier and Wei, arXiv:cond-mat/0403409), while its gaps are usually too narrow, and its spin splittings have had only one test against measurement (Sakano et al., arXiv:1205.3005)."}, "notes": ["The bands, and so the gap, were made self-consistent with spin–orbit coupling, with no atom moved.", "Coordinates of k are in the reciprocal axes of the conventional cell.", "The remaining notes are on the crystal's structure and ground state.", "r²SCAN+rVV10 puts Cu's and Ag's filled d levels too high, so such a compound's gap is typically 0.6 to 1.1 eV too narrow, and can close."], "caution": "The crystal's structure or ground state is in some doubt; see the notes after the results.", "values": {"r²SCAN_gap_without_the_coupling_eV": 1.38, "r²SCAN_gap_with_the_coupling_eV": 1.32, "valence_top_at": "near k = (0, 0.63, 0)", "conduction_bottom_at": "near k = (1, 0.15, 0.26)", "valence_spin_splitting_meV": 39, "conduction_spin_splitting_meV": 55}, "structure": {"cell": {"a": 11.324, "b": 8.804, "c": 6.571}, "sites": [["Ag", "8b", 0.1424, 0.1488, 0], ["Te", "4a", 0, 0.2918, 0.4685], ["Se", "8b", 0.1824, 0.1361, 0.3963], ["S", "4a", 0, 0.3232, 0.8306]], "relaxed_in": "r²SCAN+rVV10", "starting_structure": "a calculated one from the Alexandria database"}, "ground_state": {"method": "r²SCAN+rVV10", "program": "dft", "energy_above_hull_meV_per_atom": 63, "magnetic_order": "none"}, "notes_on_the_results": {"notes": ["Without the coupling, neither edge is a threefold level that lies clear of the other bands, so no split-off energy is given.", "Spins at the valence edge: the band's two branches lie 39 meV apart, with their spins along [1 0 0]. The edge is a valley away from the k-points at which time reversal makes them meet, so it has no linear coefficient. Of such points the band comes nearest to the edge at Γ, 75 meV lower, near which its branches part by 2αk, with α of 0.35 eV Å along [1 0 0], 0.09 along [0 1 0], and next to nothing at right angles to both.", "Spins at the conduction edge: the band's two branches lie 55 meV apart, with their spins along [1 0 0]. The edge is a valley away from the k-points at which time reversal makes them meet, so it has no linear coefficient.", "The remaining notes are on the crystal's structure and ground state.", "Another structure of this formula, one from OQMD in space group Cc, lies 60 meV per atom below the crystal."]}, "run_times": {"this_property": ["r²SCAN single point, 2 runs (12 atoms): 13 s (36 k-points) and 33 s (144 k-points) on 4 vCPUs (AMD EPYC).", "r²SCAN single point with band energies (12 atoms, 36 k-points, bands at 57 k-points): 13 s on 16 vCPUs (AMD EPYC).", "r²SCAN single point with band energies, 2 runs (12 atoms, 36 k-points): 12 s (bands at 10 k-points) and 27 s (bands at 28 k-points) on 4 vCPUs (AMD EPYC).", "r²SCAN+SOC single point with band energies (12 atoms, 36 k-points, with a search for the band edges over many further k-points): 80 s on 16 vCPUs (AMD EPYC).", "Together these used 30 vCPU-minutes."]}}